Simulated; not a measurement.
{"formula": "Ca2MgCu2", "space_group": "Immm", "property": "electric field gradients and quadrupole couplings", "method": {"name": "r²SCAN", "program": "dft", "known_error": "In our tests on 74 crystals, 83 quadrupole couplings of various elements lay typically 10% from the measured ones, and within 25% four times in five, though small ones can be far off."}, "notes": ["The gradients are for atoms at rest. Vzz is the tensor's principal value of largest size. A coupling is the size of eQVzz/h, for the isotope's tabulated quadrupole moment Q (Stone, IAEA, INDC(NDS)-0833, 2021)."], "caution": "Some of these results are doubtful; see the notes after them.", "structure": {"cell": {"a": 4.283, "b": 6.006, "c": 8.917}, "sites": [["Ca", "4i", 0, 0, 0.2962], ["Mg", "2b", 0, 0.5, 0.5], ["Cu", "4g", 0, 0.2942, 0]], "relaxed_in": "r²SCAN", "starting_structure": "a calculated one from the Alexandria database"}, "values": {"sites": {"Ca": {"Vzz_1e21_V_per_m2": 0.79, "asymmetry": 0.02, "isotope": "43Ca", "quadrupole_coupling_size_MHz": 0.782, "highest_NQR_line_MHz": 0.168}, "Mg": {"Vzz_1e21_V_per_m2": 1.65, "asymmetry": 0.34, "isotope": "25Mg", "quadrupole_coupling_size_MHz": 7.92, "highest_NQR_line_MHz": 2.32}, "Cu": {"Vzz_1e21_V_per_m2": -2.85, "asymmetry": 0.91, "Vzz_axis": "along b (towards a neighbouring Cu)", "isotope": "63Cu", "quadrupole_coupling_size_MHz": 15.1, "highest_NQR_line_MHz": 8.54}}}, "ground_state": {"method": "r²SCAN", "program": "dft", "energy_above_hull_meV_per_atom": 19, "magnetic_order": "none"}, "notes_on_the_results": {"notes": ["By Löwdin's projections, Cu's d orbitals hold 9.81 electrons, and dxy + dx²−y² − (dxz + dyz)/2 − dz² is 0.00, with z along the axis of Vzz. These counts move charge from anions to cations, so they compare only between sites with like neighbours, and to about 0.03 electron. A positive imbalance makes Vzz more positive, but uneven p orbitals, which aren't counted, often outweigh it.", "At Ca and Mg, a coarser mesh of k-points may change the gradient by up to a quarter, or by 0.04 × 10²¹ V/m² where it is small.", "Where the asymmetry is near 1, Vzz's sign and axis say little."]}, "run_times": {"this_property": ["r²SCAN single point with electric field gradients (5 atoms, 3,600 k-points): 13 s on 16 vCPUs (AMD EPYC).", "r²SCAN single point with electric field gradients (5 atoms, 1,728 k-points): 30 s on 4 vCPUs (AMD EPYC).", "r²SCAN single point (5 atoms, 768 k-points): 18 s on 4 vCPUs (AMD EPYC).", "Together these used 6.7 vCPU-minutes."]}}